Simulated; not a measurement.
{"formula": "ZrO2", "space_group": "Pca2_1", "property": "elastic stiffness", "method": {"name": "r²SCAN, from the stresses under strains of about 1% with the atoms relaxed, at 0 K", "program": "dft", "known_error": "In our tests of r²SCAN on semiconductors and insulators without moments, the bulk modulus was typically 6% from the measured one (167 crystals), and the shear modulus 4%, mostly too high (57)."}, "notes": ["The constants are the independent ones, in Voigt's notation, with x along a and y in the plane of a and b.", "The first three moduli are a polycrystal's, as Hill's means of Reuss's and Voigt's bounds, and they give the sound speeds and the Debye temperature. The hydrostatic bulk modulus is a single crystal's, in the limit of zero pressure. The minimum conductivity is Cahill's estimate of what vibrations alone would carry in the same solid fully disordered, at high temperature, and isn't the crystal's.", "An elastically stable crystal can still have unstable vibrations.", "The remaining notes are on the crystal's structure and ground state.", "The gap in r²SCAN is typically 20 to 30% too narrow, by our tests."], "structure": {"cell": {"a": 5.287, "b": 5.073, "c": 5.098}, "sites": [["Zr", "4a", 0.0306, 0.2335, 0], ["O", "4a", 0.1341, 0.4322, 0.3584], ["O", "4a", 0.2294, 0.9636, 0.7512]], "relaxed_in": "r²SCAN", "starting_structure": "a calculated one from the Materials Project"}, "values": {"bulk_modulus_GPa": 205, "shear_modulus_GPa": 107, "young_modulus_GPa": 273, "poisson_ratio": 0.28, "elastically_stable": true, "elastic_constants_GPa": {"C11": 354, "C12": 136, "C13": 103, "C22": 387, "C23": 126, "C33": 380, "C44": 86.1, "C55": 83.9, "C66": 121}, "density_g_per_cm3": 5.99, "hydrostatic_bulk_modulus_GPa": 205, "bulk_modulus_bounds_GPa": [205, 206], "shear_modulus_bounds_GPa": [105, 109], "universal_anisotropy_index": 0.2, "bulk_over_shear_modulus": 1.92, "young_moduli_along_x_y_z_GPa": [297, 314, 328], "linear_compressibilities_along_x_y_z_per_TPa": [1.8, 1.41, 1.68], "longitudinal_sound_speed_km_per_s": 7.62, "transverse_sound_speed_km_per_s": 4.22, "mean_sound_speed_km_per_s": 4.7, "debye_temperature_K": 622, "minimum_lattice_thermal_conductivity_W_per_m_K": 1.8}, "measured": ["Measured on ZrO2 (phase not stated): Poisson's ratio 0.31 (engineering ceramic).", "Measured on ZrO2 (phase not stated): Poisson's ratio 0.31 (ceramic, sintered).", "Measured on ZrO2 (phase not stated): Young's modulus 200 GPa (structural ceramic).", "Measured on ZrO2 (phase not stated): Young's modulus 200 GPa (ceramic, in tension).", "Measured on ZrO2 (phase not stated): Young's modulus 205 GPa (structural ceramic).", "Measured on ZrO2 (phase not stated): bulk modulus 212 GPa.", "Measured on ZrO2 (ZrO2 type, 7-coordinated, P21/c): bulk modulus 210 GPa.", "Measured on ZrO2 (monoclinic, P21/c): density 5.89 g/cm³ (298 K).", "Measured on ZrO2 (phase not stated): density 5.68 g/cm³ (powder, 298 K).", "Measured on ZrO2 (phase not stated): longitudinal speed of sound 7020 m/s (ceramic, sample density 5.70 g/cm3).", "Measured on ZrO2 (monoclinic, P21/c): shear modulus 96.5 GPa.", "Measured on ZrO2 (baddeleyite, P21/c): shear modulus 97 GPa.", "Measured on ZrO2 (phase not stated): transverse speed of sound 3660 m/s (ceramic, sample density 5.70 g/cm3)."], "ground_state": {"method": "r²SCAN", "program": "dft", "energy_above_hull_meV_per_atom": 17, "magnetic_order": "none"}, "notes_on_the_results": {"notes": ["The remaining notes are on the crystal's structure and ground state.", "The crystal lies 17 meV per atom above another structure of this formula, a measured one (COD 2300296) in space group P2_1/c."]}, "run_times": {"this_property": ["r²SCAN relaxation in a fixed cell for the elastic constants, 6 runs (12 atoms, 128 k-points): from 16 s to 30 s (both of those: 5 steps) on 16 vCPUs, summing to 2.4 min.", "r²SCAN relaxation in a fixed cell for the elastic constants (12 atoms, 128 k-points, 1 step): 10 s on 4 vCPUs (AMD EPYC).", "Together these used 39 vCPU-minutes."]}}